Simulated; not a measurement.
{"subject": "A step of wet etching: the Si–O bond of Si(OSiH₃)(CH₃)₂–OSiH₃, attacked in water by H₃PO₄, with 3 further water molecules", "context": "The cluster is a free molecule that stands for one site of a low-k organosilicate, with no lattice to hold it. The etchant is met in hot phosphoric acid. Clusters and etchants are crossed systematically, so this needn't be a workable etch, and one step's rate isn't a film's etch rate.", "cluster_smiles": "C[Si:1](C)(O[SiH3])[O:2][SiH3]", "etchant_smiles": "[OH:3]P(O)(O)=O", "numbered_atoms": "1 is the centre, 2 leaves it, and 3 or an atom like it attacks. Protons on N, O, S and halogens are free to move, so the names are of the starting forms.", "total_charge": 0, "method": {"search": "A learned potential (OrbMol-v2), with a correction for the solvent that we fitted to DFT, searched at random for the complexes, intermediates and saddles, with protons passing directly or by way of the other molecules. It kept only paths on which the named etchant breaks the named bond, though a water may bind the centre too, and which leave the cluster's other bonds whole. So an attack by another of the molecules, on another bond or on a capping group may be faster. Most of that search ran on a quicker network that we taught to copy the potential, which then refined the lowest. All structures are closed shells, so no path by way of radicals, or of the solid's own electrons and holes, was searched.", "structures_and_vibrations": "B3LYP-D4 in PySCF, in a C-PCM continuum of water with SMD's radii (but at least 2 Å for metals), then converged the lowest candidates, followed each saddle downhill to both its ends by relaxations in short steps, and gave the vibrations, by differences of its forces. Its basis is def2-SVP on H to F, and def2-TZVP on heavier atoms without the main groups' f functions, with diffuse functions on N, chalcogens and halogens. Every structure, vibration and energy here is from DFT or beyond. ", "energies": "Final energies are single points by PySCF, in the def2-TZVPD basis with density fitting, in SMD's continuum of water at 25 °C, with SMD18's radii for Br and I and at least 2 Å for each metal. Elements past Kr have def2's scalar-relativistic core potentials, and there is no other relativity, no spin–orbit coupling and no counterpoise correction. The second continuum is C-PCM, with 1.2 times the van der Waals radii (1.32 Å for H, and at least 2.4 Å for metals) and no surface tensions. The values in a vacuum are on the same structures. There most ions with two or more negative charges don't bind their last electrons, which only the basis holds in. CCSD(T) is a composite estimate of its basis limit in a vacuum, with ωB97M-V's solvation energy added: Hartree–Fock in quadruple zeta, MP2's correlation extrapolated from triple and quadruple zeta (both by PySCF), and Psi4's DLPNO-CCSD(T) less its local MP2 in triple zeta, with its normal cut-offs, but for a tight one on pairs and looser ones on triples. The bases are jun-cc-pV(n+d)Z for H, B to F and Al to Cl, cc-pwCVnZ for the d block, and aug-cc-pwCVnZ less its highest diffuse shell for the heavier p block, with core potentials from Cu on. The d block's outer cores and the heavier p block's d shells are correlated, and other cores are frozen. On 14 small reactions of ours, the local approximation was 0.014 eV (0.6% of their mean size) from canonical CCSD(T) on average, and at most 0.04 eV (3%), and bound every complex a little too weakly.", "charges_and_bond_orders": "Charges, Wiberg's bond orders (both in intrinsic atomic orbitals) and frontier levels are ωB97M-V's in SMD. Atoms are numbered by their lines in that point's own structure, and angles are in degrees.", "free_energies": "A free energy adds to each method's energy the zero-point and thermal terms of a rigid rotor and harmonic oscillator, with Grimme's free-rotor entropy for soft modes, at 1 mol/L. Each state is the lowest arrangement that was found for it, with no symmetry number or entropy of conformers, so values are for one bond. Changes of conformer and of hydrogen bonds, the moves of protons away from an intermediate's centre or within the reactants' and products' complexes, and a metal's uptake of water are all taken to be fast.", "barriers_and_rates": "The barrier is the largest rise in free energy along the path, from the separate reactants, their complex, or any intermediate that is reached before that rise's top. B3LYP-D4, with estimated thermal terms, judges which minima off the path are so reached. But where such a minimum seemed deep enough to raise the barrier, and its way in lay within about 30 kJ/mol of that top, ωB97M-V at 25 °C settles it for all methods. Every method's barrier is along the path that is lowest by ωB97M-V, which needn't be its own lowest. Rates are Eyring's, with no tunnelling or recrossing. The continuum is that of pure water at 25 °C at every temperature, which is a rough stand-in for a hot or concentrated bath, and its own entropy is counted in the energy. Bringing molecules together costs a gas's entropy here, so a barrier from the separate reactants probably grows too fast with temperature, by roughly 15 kJ/mol in 100 K, and these rates give no reliable activation energy."}, "known_errors": "These calculations missed their check against measurements, in every method. On 31 measured rates of molecules in water, ωB97M-V's barriers are 13 kJ/mol (17%) off on average, which is over a hundredfold in rate. It orders 49 of 53 clearly different pairs of molecules' rates rightly, but its differences are about as far off as the measured ones are large. Against 19 etch rates of Si, Ge and their compounds, each taken as one site's barrier, it's 27 kJ/mol (30%) off, and orders only 16 of 21 clear pairs rightly, so it doesn't predict selectivities. Its 22 activation energies are 30 kJ/mol (51%) too low on average. No molecule tested an oxidation, fluoride's attack on Si, or any bond of Si or Ge but Si–O, and nothing tested HfO₂, ZrO₂, a low-k film or any III–V compound but AlN. For Si–O bonds, ωB97M-V's barriers are 13 kJ/mol (19%) too high on average for four methylsiloxanes with H₃O⁺ and OH⁻, but 30 (30%) too low against six etch rates of silica. In our own tests, three new searches in place of the one, with an earlier and less thorough way of following them up, moved 102 barriers by 4 kJ/mol (6%) on average, 13 of them by over 10, and by at most 26. Converging and vibrating the structures again in a triple-zeta basis on every atom moved 21 smaller cases' barriers by 1.2 kJ/mol (1.4%) on average, and by at most 4. The forces leave out the grid's response. Adding it, on a finer grid, moved 34 structures' free energies by 0.3 kJ/mol on average (0.4% of a typical barrier), and by at most 3.", "separate_reactants": {"about": "The zero of every level is the cluster alone at 1 mol/L, and the etchant together with its waters at 1 mol/L, each in the continuum.", "cluster": {"centre": "Si2", "centre's_charge": 1.73, "centre's_neighbours": [{"atoms": "Si2–O6", "group": "O(Si), which leaves", "length_ang": 1.654, "bond_order": 0.71, "charge": -1.01, "hydrogen_bonds_accepted": 0}, {"atoms": "Si2–C1", "group": "CH₃", "length_ang": 1.85, "bond_order": 0.82, "charge": -0.93, "angle_from_the_leaving_atom": 108}, {"atoms": "Si2–C3", "group": "CH₃", "length_ang": 1.85, "bond_order": 0.82, "charge": -0.93, "angle_from_the_leaving_atom": 110}, {"atoms": "Si2–O4", "group": "O(Si)", "length_ang": 1.654, "bond_order": 0.71, "charge": -1.01, "hydrogen_bonds_accepted": 0, "angle_from_the_leaving_atom": 107}], "highest_filled_eV": -10.277, "lowest_empty_eV": 0.916}, "etchant_with_its_waters": {"molecules": "H₃PO₄ + 3 H₂O", "highest_filled_eV": -11.023, "imaginary_modes_counted_as_real_per_cm": ["14i"]}}, "mechanism": "direct: no adduct of the new group was found to lie on the path", "lowest_path_found": [{"point": "the reactants' complex", "molecules": "Si₃C₂H₁₂O₂ + H₃PO₄ + 3 H₂O", "free_energy_at_25_C_kJ_per_mol": {"ωB97M-V": 30.4, "PBE0-D3(BJ)": 25.7, "r²SCAN-D4": 25.6, "LC-ωPBE-D3(BJ)": 29.5, "ωB97M-V in C-PCM": 37.3}, "energy_without_thermal_terms_by_ωB97M-V_kJ_per_mol": -40.2, "centre": "Si2", "centre's_charge": 1.71, "centre's_neighbours": [{"atoms": "Si2–O6", "group": "O(Si), which leaves", "length_ang": 1.661, "bond_order": 0.71, "charge": -0.99, "hydrogen_bonds_accepted": 1}, {"atoms": "Si2–C1", "group": "CH₃", "length_ang": 1.846, "bond_order": 0.83, "charge": -0.92, "angle_from_the_leaving_atom": 109}, {"atoms": "Si2–C3", "group": "CH₃", "length_ang": 1.849, "bond_order": 0.83, "charge": -0.93, "angle_from_the_leaving_atom": 110}, {"atoms": "Si2–O4", "group": "O(Si)", "length_ang": 1.666, "bond_order": 0.69, "charge": -0.99, "hydrogen_bonds_accepted": 1, "angle_from_the_leaving_atom": 104}]}, {"point": "saddle 1", "what": "Between the two ends of its descents, Si2–O8 forms, Si2–O6 breaks, H28 moves from O15 to O13, H32 moves from O13 to O14, H33 moves from O14 to O6 and H36 moves from O12 to O15.", "unstable_mode_per_cm": "250i", "that_mode_mostly_changes": ["O6–H33", "O14–H33"], "free_energy_at_25_C_kJ_per_mol": {"ωB97M-V": 94.0, "PBE0-D3(BJ)": 94.3, "r²SCAN-D4": 91.7, "LC-ωPBE-D3(BJ)": 91.7, "ωB97M-V in C-PCM": 99.8}, "energy_without_thermal_terms_by_ωB97M-V_kJ_per_mol": 29.2, "centre": "Si2", "centre's_charge": 1.65, "centre's_neighbours": [{"atoms": "Si2–O6", "group": "O(Si), which leaves", "length_ang": 1.842, "bond_order": 0.46, "charge": -0.94, "hydrogen_bonds_accepted": 1}, {"atoms": "Si2–C1", "group": "CH₃", "length_ang": 1.868, "bond_order": 0.82, "charge": -0.9, "angle_from_the_leaving_atom": 95}, {"atoms": "Si2–C3", "group": "CH₃", "length_ang": 1.867, "bond_order": 0.82, "charge": -0.89, "angle_from_the_leaving_atom": 93}, {"atoms": "Si2–O4", "group": "O(Si)", "length_ang": 1.672, "bond_order": 0.69, "charge": -0.99, "hydrogen_bonds_accepted": 0, "angle_from_the_leaving_atom": 89}, {"atoms": "Si2–O8", "group": "O(P)", "length_ang": 2.029, "bond_order": 0.33, "charge": -0.98, "hydrogen_bonds_accepted": 0, "angle_from_the_leaving_atom": 172}], "other_changing_bonds": [{"atoms": "O6–H33", "length_ang": 1.302, "bond_order": 0.33}, {"atoms": "O13–H32", "length_ang": 1.508, "bond_order": 0.2}, {"atoms": "O14–H32", "length_ang": 1.036, "bond_order": 0.63}, {"atoms": "O14–H33", "length_ang": 1.129, "bond_order": 0.5}]}, {"point": "the products' complex", "molecules": "Si₂C₂H₁₁PO₅ + SiH₄O + 3 H₂O", "free_energy_at_25_C_kJ_per_mol": {"ωB97M-V": 21.4, "PBE0-D3(BJ)": 13.4, "r²SCAN-D4": 15.1, "LC-ωPBE-D3(BJ)": 17.8, "ωB97M-V in C-PCM": 19.9}, "energy_without_thermal_terms_by_ωB97M-V_kJ_per_mol": -42.0, "centre": "Si2", "centre's_charge": 1.72, "centre's_neighbours": [{"atoms": "Si2–O6", "group": "OH(Si), which leaves", "length_ang": 4.217, "bond_order": 0, "charge": -0.9, "hydrogen_bonds_accepted": 1}, {"atoms": "Si2–C1", "group": "CH₃", "length_ang": 1.844, "bond_order": 0.83, "charge": -0.92}, {"atoms": "Si2–C3", "group": "CH₃", "length_ang": 1.845, "bond_order": 0.83, "charge": -0.92}, {"atoms": "Si2–O4", "group": "O(Si)", "length_ang": 1.639, "bond_order": 0.74, "charge": -1.0, "hydrogen_bonds_accepted": 0}, {"atoms": "Si2–O12", "group": "O(P)", "length_ang": 1.686, "bond_order": 0.65, "charge": -0.96, "hydrogen_bonds_accepted": 0}]}], "barrier": {"at_25_C_kJ_per_mol": {"ωB97M-V": 94.0, "PBE0-D3(BJ)": 94.3, "r²SCAN-D4": 91.7, "LC-ωPBE-D3(BJ)": 91.7, "ωB97M-V in C-PCM": 99.8}, "range_over_the_methods_kJ_per_mol": 8.1, "that_range_as_percent_of_ωB97M-V's_barrier": 9, "by_ωB97M-V_it_runs": "from the separate reactants to saddle 1", "its_parts_by_ωB97M-V_kJ_per_mol": {"energy_in_a_vacuum": -25.9, "the_continuum": 55.1, "zero_point_energy": 3.1, "thermal_enthalpy": -2.7, "minus_T_times_entropy": 64.4}, "the_same_rise_by_the_structures'_B3LYP-D4_kJ_per_mol": 102.4}, "rates": [{"celsius": 25, "barrier_by_ωB97M-V_kJ_per_mol": 94.0, "log10_of_the_rate_per_second_with_1_mol_per_L_of_etchant": {"ωB97M-V": -3.7, "PBE0-D3(BJ)": -3.7, "r²SCAN-D4": -3.3, "LC-ωPBE-D3(BJ)": -3.3, "ωB97M-V in C-PCM": -4.7}, "log10_of_the_dilute_rate_constant_from_the_separate_reactants_by_ωB97M-V_L_per_mol_s": -3.7}, {"celsius": 80, "barrier_by_ωB97M-V_kJ_per_mol": 105.8, "log10_of_the_rate_per_second_with_1_mol_per_L_of_etchant": {"ωB97M-V": -2.8, "PBE0-D3(BJ)": -2.8, "r²SCAN-D4": -2.4, "LC-ωPBE-D3(BJ)": -2.4, "ωB97M-V in C-PCM": -3.6}}, {"celsius": 160, "barrier_by_ωB97M-V_kJ_per_mol": 122.9, "log10_of_the_rate_per_second_with_1_mol_per_L_of_etchant": {"ωB97M-V": -1.9, "PBE0-D3(BJ)": -1.9, "r²SCAN-D4": -1.6, "LC-ωPBE-D3(BJ)": -1.6, "ωB97M-V in C-PCM": -2.6}}], "net_reaction": {"about": "That bond's reaction with the neutral reagent, between separate molecules in the continuum with no explicit water, each at 1 mol/L but for water, which is pure. Against eight measured equilibria, ωB97M-V's net reactions are 28 kJ/mol (109%) too favourable for the four in which HF replaces a borate's OH, and 6 (47%) off on average for the rest.", "smiles": "C[Si](C)(O[SiH3])O[SiH3] + O=P(O)(O)O >> C[Si](C)(O[SiH3])OP(=O)(O)O + O[SiH3]", "free_energy_at_25_C_kJ_per_mol": {"ωB97M-V": 5.0, "PBE0-D3(BJ)": 5.4, "r²SCAN-D4": 7.0, "LC-ωPBE-D3(BJ)": 3.5, "CCSD(T)": 6.4, "ωB97M-V in C-PCM": 9.3}, "energy_without_thermal_terms_by_ωB97M-V_kJ_per_mol": -4.1}, "other_saddles_or_held_points": {"about": "These are the structures' own B3LYP-D4 energies, with no thermal terms, above the reactants' complex. None is on the paths above.", "list": [{"between": ["the products' complex", "an adduct"], "is_a_saddle": true, "energy_kJ_per_mol": 83.2, "changing_bonds_ang": ["Si–O 1.95", "O–H 1.30", "O–H 1.13"]}, {"between": ["the reactants' complex", "an adduct"], "is_a_saddle": true, "energy_kJ_per_mol": 83.8, "changing_bonds_ang": ["Si–O 2.22", "O–H 1.11", "O–H 1.33"]}, {"between": ["the reactants' complex", "a side reaction's product"], "is_a_saddle": true, "energy_kJ_per_mol": 96.3, "changing_bonds_ang": ["Si–O 1.92", "O–Si 2.46", "O–H 1.22", "O–H 1.20", "O–H 1.03", "O–H 1.53"]}, {"between": ["the products' complex", "a side reaction's product"], "is_a_saddle": true, "energy_kJ_per_mol": 105.6, "changing_bonds_ang": ["Si–O 1.95", "Si–O 1.79", "O–Si 2.53"]}]}, "starts_in_the_search": 9009, "series": ["Si–OSiH₃, with OSiH₃ or CH₃ on the centre, in which what changes is the number of CH₃ groups on the centre", "Si(OSiH₃)(CH₃)₂–OSiH₃ with each etchant"], "structures_ang": {"the separate cluster": ["C -1.572 1.628 0.412", "Si -0.654 0.031 0.231", "C -1.641 -1.465 0.690", "O -0.152 -0.156 -1.334", "Si 0.835 0.438 -2.504", "O 0.704 0.120 1.170", "Si 2.152 -0.590 1.481", "H -1.893 1.777 1.455", "H -0.937 2.481 0.121", "H -2.470 1.632 -0.228", "H -1.970 -1.404 1.740", "H -1.042 -2.383 0.568", "H -2.537 -1.551 0.054", "H 1.869 1.322 -1.912", "H 0.035 1.211 -3.486", "H 1.493 -0.697 -3.194", "H 2.874 -0.858 0.212", "H 1.954 -1.871 2.204", "H 2.950 0.334 2.321"], "the reactants' complex": ["C 1.319 -1.831 -1.880", "Si 1.806 -0.818 -0.415", "C 3.554 -1.056 0.139", "O 0.777 -1.143 0.854", "Si 0.237 -2.470 1.691", "O 1.533 0.783 -0.762", "Si 2.133 2.271 -0.342", "O -2.329 -0.908 -0.943", "P -3.506 -0.526 0.024", "O -3.986 0.927 -0.366", "O -2.917 -0.450 1.488", "O -4.618 -1.496 -0.030", "O -2.028 2.667 -0.078", "O -0.745 1.045 1.725", "O -0.996 1.007 -2.030", "H 0.270 -1.648 -2.159", "H 1.433 -2.905 -1.656", "H 1.958 -1.593 -2.745", "H 4.257 -0.801 -0.670", "H 3.725 -2.108 0.421", "H 3.784 -0.426 1.014", "H -0.783 -3.190 0.895", "H -0.351 -1.987 2.958", "H 1.378 -3.375 1.968", "H 1.154 3.283 -0.793", "H 2.313 2.349 1.127", "H 3.436 2.488 -1.012", "H -0.483 1.298 2.624", "H -3.302 1.658 -0.250", "H -2.117 0.144 1.617", "H -2.153 3.602 0.145", "H -1.485 2.265 0.639", "H -0.076 0.393 1.421", "H -1.339 1.776 -1.523", "H -0.070 0.922 -1.722", "H -1.787 -0.149 -1.371"], "saddle 1": ["C -0.502 -0.609 -1.284", "Si 0.188 0.593 -0.031", "C 1.036 0.061 1.546", "O -0.163 2.212 -0.255", "Si -1.487 3.167 -0.067", "O 1.783 0.866 -0.911", "Si 2.272 2.288 -1.612", "O -1.583 0.561 0.957", "P -2.696 -0.411 1.274", "O -3.725 -0.435 0.043", "O -3.518 0.188 2.512", "O -2.366 -1.823 1.602", "O 1.717 -3.206 -0.665", "O 3.134 -1.143 -1.126", "O -0.026 -3.204 1.392", "H 0.249 -0.912 -2.027", "H -1.339 -0.130 -1.817", "H -0.896 -1.515 -0.800", "H 1.379 0.969 2.071", "H 0.379 -0.497 2.224", "H 1.927 -0.546 1.330", "H -2.686 2.610 -0.741", "H -1.796 3.433 1.358", "H -1.150 4.460 -0.715", "H 2.466 3.368 -0.618", "H 3.587 1.988 -2.237", "H 1.344 2.739 -2.675", "H 1.042 -3.148 0.065", "H -3.866 0.432 -0.374", "H -3.665 1.149 2.468", "H 1.213 -3.427 -1.464", "H 2.545 -1.970 -0.916", "H 2.524 -0.200 -1.020", "H 3.849 -1.125 -0.467", "H -0.311 -4.116 1.555", "H -0.857 -2.667 1.426"], "the products' complex": ["C -1.197 -1.862 0.659", "Si -1.749 -0.135 0.324", "C -3.565 0.066 0.061", "O -1.222 0.839 1.532", "Si -1.076 2.357 2.138", "O 2.268 0.792 1.208", "Si 2.366 0.062 2.688", "O 1.373 -0.332 -1.014", "P 0.362 0.439 -1.804", "O 0.122 -0.098 -3.248", "O 0.747 1.926 -2.057", "O -1.037 0.435 -1.095", "O -0.428 -2.603 -3.286", "O 1.462 -3.056 -1.390", "O 2.013 3.103 -0.173", "H -0.118 -1.902 0.866", "H -1.735 -2.261 1.533", "H -1.411 -2.511 -0.205", "H -3.910 -0.568 -0.772", "H -3.815 1.113 -0.174", "H -4.116 -0.227 0.969", "H -2.338 2.752 2.810", "H 0.030 2.365 3.122", "H -0.781 3.321 1.050", "H 2.822 1.104 3.636", "H 3.349 -1.052 2.661", "H 1.056 -0.478 3.122", "H 1.235 2.417 -1.291", "H -0.123 -1.096 -3.313", "H 1.936 0.287 0.415", "H 0.263 -2.920 -2.646", "H -0.226 -3.035 -4.130", "H 1.512 -2.089 -1.199", "H 2.329 -3.287 -1.757", "H 2.143 2.373 0.484", "H 1.457 3.761 0.273"]}, "run_times": ["search by a learned potential (OrbMol-v2) plus a model of solvation (36 atoms): 1,236 s on 32 vCPUs (AMD EPYC).", "convergence of saddles, with the descents to their ends, by B3LYP-D4 in C-PCM water, in PySCF, 5 runs (36 atoms): 1,133 to 2,866 s each on 16 vCPUs (AMD EPYC).", "relaxation of the lowest candidates by B3LYP-D4 in C-PCM water, in PySCF, 2 runs (36 atoms): 642 to 930 s each on 16 vCPUs (AMD EPYC).", "vibrations by B3LYP-D4 in C-PCM water, in PySCF, 3 runs (36 atoms): 1,502 to 1,774 s each on 32 vCPUs (AMD EPYC).", "search by a learned potential (OrbMol-v2) plus a model of solvation, 3 runs (17 to 21 atoms): 218 to 428 s each on 16 vCPUs (AMD EPYC, Intel Xeon).", "relaxation of the lowest candidates by B3LYP-D4 in C-PCM water, in PySCF, 2 runs (19 to 21 atoms): 190 to 303 s each on 8 vCPUs (Intel Xeon).", "vibrations by B3LYP-D4 in C-PCM water, in PySCF, 3 runs (17 to 21 atoms): 212 to 410 s each on 16 vCPUs (AMD EPYC, Intel Xeon).", "relaxation of the lowest candidates by B3LYP-D4 in C-PCM water, in PySCF, 3 runs (6 to 17 atoms): 17 to 276 s each on 4 vCPUs (AMD EPYC).", "search by a learned potential (OrbMol-v2) plus a model of solvation, 2 runs (6 to 8 atoms): 18 to 161 s each on 4 vCPUs (AMD EPYC).", "vibrations by B3LYP-D4 in C-PCM water, in PySCF, 2 runs (6 to 8 atoms): 21 to 79 s each on 4 vCPUs (AMD EPYC).", "def2-TZVPD single points in PySCF, in four functionals in SMD water, and in ωB97M-V also in C-PCM and a vacuum, 3 runs (36 atoms): 958 to 1,628 s each on 8 vCPUs (AMD EPYC).", "def2-TZVPD single points in PySCF, in four functionals in SMD water, and in ωB97M-V also in C-PCM and a vacuum, 5 runs (6 to 21 atoms): 39 to 728 s each on 4 vCPUs (AMD EPYC, Intel Xeon)."]}